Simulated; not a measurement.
{"formula": "La4PtSe2S", "space_group": "P2/m", "property": "relaxed structure and formation energy", "method": {"name": "r²SCAN+rVV10", "program": "dft"}, "notes": ["A learned potential took the relaxation's first steps, and DFT finished it. No distortion of lower symmetry was looked for, except any that an order of spins or orbitals brings, so the crystal may be unstable against one.", "The values with spin–orbit coupling rest on a further run, with no atom moved. All the others leave it out.", "The hull is built from a list of measured and predicted phases of these elements, in the same method. Most of those were relaxed by a learned potential and then loosely by DFT, which in a few left the potential's cell as it was.", "In our tests the cohesive energies of 22 transition metals missed by 0.4 eV per atom on average, and a compound carries its elements' errors in proportion.", "The states at the Fermi level are averaged over about 0.1 eV.", "A label such as La1 counts that element's sites, in the structure's order.", "The formation energy is relative to double hcp La, fcc Pt, trigonal Se and orthorhombic S₈.", "Our list of phases has no other structure of this formula, so none was compared."], "values": {"formation_energy_eV_per_atom": -2.031, "energy_above_hull_meV_per_atom": 33, "cohesive_energy_eV_per_atom": 5.97, "band_gap_eV": 0.0, "states_at_fermi_level_per_eV_per_atom": 0.58, "unenhanced_sommerfeld_coefficient_mJ_per_K2_per_mol_of_atoms": 1.37, "density_g_per_cm3": 7.09, "volume_Å3_per_atom": 27.54, "magnetic_order": "none", "formation_energy_with_spin_orbit_eV_per_atom": -2.025, "band_gap_with_spin_orbit_eV": 0.0, "states_at_fermi_level_with_spin_orbit_per_eV_per_atom": 0.6, "dimensions_of_bonding": 3, "is_polar": false, "nearest_neighbours_Å": {"La–Pt": 2.9, "La–S": 2.95, "La–Se": 3.05}, "neighbours": {"La1": "2 S at 2.95 Å, 3 Se at 3.05 Å and 1 Pt at 3.08 Å", "La2": "2 Pt at 2.90 Å, 1 S at 3.03 Å and 3 Se (2 at 3.10 and 1 at 3.11 Å)", "Pt": "6 La (4 at 2.90 and 2 at 3.08 Å) [octahedron]", "Se1": "6 La (4 at 3.05 and 2 at 3.11 Å)", "Se2": "6 La (2 at 3.05 and 4 at 3.10 Å)", "S": "6 La (4 at 2.95 and 2 at 3.03 Å)"}, "lowest_mixture_of_other_formulas": [{"formula": "La2SeS", "space_group": "R-3m", "share_of_atoms": 0.5, "formation_energy_eV_per_atom": -2.372, "structure_is_from": "Alexandria"}, {"formula": "LaPt", "space_group": "Cmcm", "share_of_atoms": 0.25, "formation_energy_eV_per_atom": -1.237, "structure_is_from": "the Materials Project"}, {"formula": "LaSe", "space_group": "Fm-3m", "share_of_atoms": 0.25, "formation_energy_eV_per_atom": -2.274, "structure_is_from": "the Materials Project"}], "energy_above_that_mixture_meV_per_atom": 33}, "structure": {"cell": {"a": 7.452, "b": 4.182, "c": 7.525, "beta": 109.99}, "sites": [["La", "2m", 0.2594, 0, 0.757], ["La", "2n", 0.2371, 0.5, 0.2313], ["Pt", "1a", 0, 0, 0], ["Se", "1f", 0, 0.5, 0.5], ["Se", "1g", 0.5, 0, 0.5], ["S", "1e", 0.5, 0.5, 0]], "relaxed_in": "r²SCAN+rVV10", "before_relaxation": {"source": "a calculated one from the Alexandria database", "space_group": "P2/m", "cell": {"a": 7.461, "b": 4.205, "c": 7.527, "beta": 109.67}, "sites": [["La", "2m", 0.2595, 0, 0.7577], ["La", "2n", 0.241, 0.5, 0.2344], ["Pt", "1a", 0, 0, 0], ["Se", "1f", 0, 0.5, 0.5], ["Se", "1g", 0.5, 0, 0.5], ["S", "1e", 0.5, 0.5, 0]]}}, "notes_on_the_results": {"notes": ["Through its 3 Se and 2 S, La1 shares edges with 8 La, and corners with 9 La (La–S/Se–La 88 to 180°). Through its 3 Se and 1 S, La2 shares edges with 5 La, and corners with 10 La (La–Se/S–La 85 to 180°). That count leaves out Pt.", "No lower state came from starting with parallel or opposed spins."], "on_the_method": {"known_error": "On compounds with a large volume per atom in our tests, it missed measured formation enthalpies by 0.06 eV per atom and volumes by 1.7% on average. Its competing phases and elements may have used any of our builds. Put on one zero, their energies agreed within 0.13 meV per atom in nine of ten, but about one magnetic run in fifty ended in another state."}}, "run_times": {"relaxation_and_ground_state": ["The learned potential PET-MAD, first guess at the structure, which DFT may not use (8 atoms): 14 s on 4 vCPUs (AMD EPYC).", "r²SCAN+rVV10 single point, 2 runs (8 atoms): 14 s (144 k-points, light settings) and 50 s (48 k-points, spin-polarised) on 4 vCPUs (AMD EPYC).", "r²SCAN+rVV10 single point, 9 runs: from 8 s (8 atoms, 144 k-points, spin-polarised, light settings) to 36 s (16 atoms, 72 k-points, spin-polarised, light settings) on 16 vCPUs (AMD EPYC), summing to 2.3 min.", "r²SCAN+rVV10 relaxation (8 atoms, 168 k-points, 6 steps): 16 s on 16 vCPUs (AMD EPYC).", "r²SCAN+rVV10 single point with band energies (8 atoms, 224 k-points, bands at 299 k-points): 19 s on 16 vCPUs (AMD EPYC).", "r²SCAN+rVV10 single point with density of states (8 atoms, 105 k-points, 840-point k-mesh for the density of states): 13 s on 16 vCPUs (AMD EPYC).", "r²SCAN+rVV10+SOC single point with density of states (8 atoms, 105 k-points, 840-point k-mesh for the density of states): 55 s on 16 vCPUs (AMD EPYC).", "Together these used 70 vCPU-minutes."]}}